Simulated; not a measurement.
{"material": "amorphous Mg₀.₈Ba₀.₂O₁ on Ge", "family": "amorphous insulators on silicon, germanium and other cubic channels", "design": {"channel": "Ge", "host": "Mg", "guest": "Ba", "share": 0.2, "nitrogen": 0}, "what": "one periodic stack of amorphous Mg₀.₈Ba₀.₂O₁ and Ge(001), with two interfaces", "formula": "Ba15Mg60Ge88O91", "method": "A stack is periodic, with two abrupt interfaces on Ge(001), and has no native oxide, interlayer, hydrogen or fixed charge. The insulator has just enough extra anions to take the electrons of the faces' cut bonds. The insulator was melted and quenched between the faces by the learned potential PET-MAD, with every mass set to 25 u, under restraints that keep the channel whole, its back bonds free of anions, the anions apart and the film unpolarised. Then r²SCAN relaxed it for up to about eight steps at one k-point, with the channel's inner planes held, and lined up the two sides by the potentials at their atoms. The insulator's edges are medians over 6 cells of the glass alone, which PET-MAD quenched and r²SCAN relaxed. They are from PBE0 with 1/ε∞ of exact exchange, in one snapshot of PET-MAD's zero-point and 300 K vibrations. The channel's edges are HSE06's at r²SCAN's lattice, with the valence edge raised as spin–orbit coupling raises r²SCAN's. The code is our DFT code, but for the channel's lattice and spin–orbit shift and the glass's ε∞, which are VASP's.", "check_against_measurements": {"summary": "This method failed its check, against internal photoemission from one group on 12 channels and photoemission from seven groups on silicon. Between channels, a change in the insulator's conduction edge over the channel's valence edge was 0.68 eV off (root mean square), where 0.5 was allowed and predicting no change gives 0.70. A change of insulator was 0.69 eV off for electrons, against 0.64, and 0.87 for holes, against 0.92. Without silica, both were about twice as far off as predicting no change. Against internal photoemission, the conduction edges of insulators other than silica lay 0.5 eV too low on silicon, on average, and 0.5 eV too high on germanium. Barriers for holes were 0.7 eV too high on average, and Al₂O₃'s and HfO₂'s on silicon 0.9 to 2.3 eV too high. Nine of the alloy channels weren't compared, SiGe among them. The channel's gap, which the barrier for electrons subtracts, is unchecked, as are the density, the permittivity and the bonds.", "properties": {}}, "caveats": ["The potential feels no long-range field, and it sets where the ions near the interface end up, and so the interface's dipole. Melting eight pairs again in r²SCAN moved their mean barriers by up to 0.7 eV, and the standard errors leave that out.", "A stack has a gap if r²SCAN gives it over 0.3 eV at its one k-point. The others are averaged in, and the mean is unsound if they are the majority.", "By our own rule, a cell is partly crystallised if its cations' strongest Bragg peak is over half a perfect crystal's. Glassy ones have 0.15 to 0.4 of it, and some lie between.", "The hybrid's gaps of these glasses can miss those of real films by about 2 eV either way. Silica's is 9.9 eV against a measured 8.9 (Afanas'ev and Stesmans, 2000)."], "this_stack": {"electron_barrier_ev": 1.858, "hole_barrier_ev": 2.917, "r2scan_gap_at_one_k_point_ev": 0.927}, "mean_of_all_stacks": {"electron_barrier_ev": 2.576, "hole_barrier_ev": 2.198, "percent_with_a_gap": 90.0}, "partly_crystallised": false, "strongest_bragg_peak_of_the_cations": 0.203, "mean_atom_of_the_channel_faces": {"bonds_to_insulator_anions": 2.062, "bonds_to_insulator_cations": 0.062, "bonds_along_the_face": 0.0, "share_with_under_four_bonds": 0.0}, "largest_force_left_ev_angstrom": 0.186, "quench_ps": 14.1, "structure_from_learned_potential": {"lattice_angstrom": [[11.361, 0.0, 0.0], [0.0, 11.361, 0.0], [0.0, 0.0, 35.613]], "sites_fractional": [["Ge", 0.9998, 0.9965, 0.3963], ["Ge", 0.283, 0.27, 0.3977], ["Ge", 0.0217, 0.5183, 0.4092], ["Ge", 0.2462, 0.7246, 0.4051], ["Ge", 0.5272, 0.0428, 0.3962], ["Ge", 0.7625, 0.2359, 0.3915], ["Ge", 0.5118, 0.4667, 0.4017], ["Ge", 0.7688, 0.7911, 0.4066], ["Ge", 0.1276, 0.383, 0.3635], ["Ge", 0.3838, 0.1355, 0.3548], ["Ge", 0.1385, 0.8682, 0.3625], ["Ge", 0.3896, 0.617, 0.3646], ["Ge", 0.638, 0.3726, 0.3561], ["Ge", 0.8905, 0.1206, 0.353], ["Ge", 0.6276, 0.8807, 0.3618], ["Ge", 0.879, 0.6342, 0.3676], ["Ge", 0.0105, 0.2588, 0.3193], ["Ge", 0.2533, 0.0001, 0.3205], ["Ge", 0.0026, 0.751, 0.3221], ["Ge", 0.2548, 0.5037, 0.3217], ["Ge", 0.5073, 0.2571, 0.3163], ["Ge", 0.7505, 0.9988, 0.3185], ["Ge", 0.5019, 0.7507, 0.3223], ["Ge", 0.7596, 0.5105, 0.3216], ["Ge", 0.125, 0.125, 0.2791], ["Ge", 0.375, 0.375, 0.2791], ["Ge", 0.125, 0.625, 0.2791], ["Ge", 0.375, 0.875, 0.2791], ["Ge", 0.625, 0.125, 0.2791], ["Ge", 0.875, 0.375, 0.2791], ["Ge", 0.625, 0.625, 0.2791], ["Ge", 0.875, 0.875, 0.2791], ["Ge", 0.0, 0.0, 0.2393], ["Ge", 0.25, 0.25, 0.2393], ["Ge", 0.0, 0.5, 0.2393], ["Ge", 0.25, 0.75, 0.2393], ["Ge", 0.5, 0.0, 0.2393], ["Ge", 0.75, 0.25, 0.2393], ["Ge", 0.5, 0.5, 0.2393], ["Ge", 0.75, 0.75, 0.2393], ["Ge", 0.125, 0.375, 0.1994], ["Ge", 0.375, 0.125, 0.1994], ["Ge", 0.125, 0.875, 0.1994], ["Ge", 0.375, 0.625, 0.1994], ["Ge", 0.625, 0.375, 0.1994], ["Ge", 0.875, 0.125, 0.1994], ["Ge", 0.625, 0.875, 0.1994], ["Ge", 0.875, 0.625, 0.1994], ["Ge", 0.0, 0.25, 0.1595], ["Ge", 0.25, 0.0, 0.1595], ["Ge", 0.0, 0.75, 0.1595], ["Ge", 0.25, 0.5, 0.1595], ["Ge", 0.5, 0.25, 0.1595], ["Ge", 0.75, 0.0, 0.1595], ["Ge", 0.5, 0.75, 0.1595], ["Ge", 0.75, 0.5, 0.1595], ["Ge", 0.125, 0.125, 0.1196], ["Ge", 0.375, 0.375, 0.1196], ["Ge", 0.125, 0.625, 0.1196], ["Ge", 0.375, 0.875, 0.1196], ["Ge", 0.625, 0.125, 0.1196], ["Ge", 0.875, 0.375, 0.1196], ["Ge", 0.625, 0.625, 0.1196], ["Ge", 0.875, 0.875, 0.1196], ["Ge", 0.0008, 0.0032, 0.0799], ["Ge", 0.2471, 0.2531, 0.0798], ["Ge", 0.9942, 0.5087, 0.077], ["Ge", 0.2448, 0.7516, 0.0815], ["Ge", 0.5023, 0.0034, 0.0807], ["Ge", 0.7428, 0.256, 0.0777], ["Ge", 0.51, 0.4966, 0.0783], ["Ge", 0.7579, 0.7421, 0.0795], ["Ge", 0.1273, 0.3823, 0.0394], ["Ge", 0.3808, 0.1341, 0.0421], ["Ge", 0.1225, 0.8737, 0.0406], ["Ge", 0.3812, 0.6323, 0.0459], ["Ge", 0.6248, 0.3745, 0.0299], ["Ge", 0.875, 0.1325, 0.0415], ["Ge", 0.6299, 0.8743, 0.0445], ["Ge", 0.856, 0.6122, 0.0322], ["Ge", 0.9876, 0.2667, 0.0008], ["Ge", 0.2805, 0.9794, 0.0087], ["Ge", 0.9747, 0.7755, 0.9997], ["Ge", 0.2754, 0.5024, 0.0046], ["Ge", 0.4591, 0.2709, 0.9932], ["Ge", 0.7654, 0.9857, 0.0062], ["Ge", 0.4858, 0.7711, 0.0063], ["Ge", 0.7654, 0.4145, 0.9742], ["O", 0.231, 0.3826, 0.5731], ["O", 0.4757, 0.2101, 0.9485], ["Mg", 0.4851, 0.1095, 0.6643], ["Mg", 0.6041, 0.4097, 0.4895], ["O", 0.9873, 0.4693, 0.4544], ["Mg", 0.1615, 0.7966, 0.4939], ["O", 0.4411, 0.4619, 0.8203], ["Mg", 0.5856, 0.0136, 0.861], ["O", 0.5329, 0.6898, 0.9672], ["Ba", 0.4804, 0.1994, 0.7639], ["Mg", 0.6838, 0.055, 0.6034], ["O", 0.2321, 0.645, 0.6105], ["O", 0.3537, 0.3841, 0.9805], ["Ba", 0.161, 0.9187, 0.6225], ["O", 0.355, 0.8858, 0.5777], ["Mg", 0.1507, 0.6108, 0.6634], ["O", 0.0323, 0.7622, 0.9528], ["O", 0.3968, 0.3667, 0.4183], ["O", 0.2577, 0.2077, 0.4419], ["O", 0.6185, 0.0678, 0.5509], ["O", 0.5977, 0.502, 0.4403], ["Mg", 0.2569, 0.1356, 0.675], ["O", 0.3688, 0.2429, 0.6547], ["O", 0.755, 0.8683, 0.6819], ["Mg", 0.889, 0.5513, 0.6156], ["O", 0.3559, 0.9899, 0.6615], ["O", 0.5691, 0.2417, 0.4854], ["O", 0.3179, 0.7673, 0.9096], ["Mg", 0.5478, 0.904, 0.5554], ["Mg", 0.1502, 0.1369, 0.9343], ["Mg", 0.6037, 0.477, 0.809], ["O", 0.4937, 0.8925, 0.5024], ["O", 0.629, 0.8527, 0.8431], ["O", 0.7053, 0.0907, 0.8923], ["O", 0.4448, 0.4681, 0.505], ["Mg", 0.067, 0.2171, 0.7117], ["Mg", 0.4746, 0.7952, 0.8747], ["O", 0.3489, 0.165, 0.5194], ["O", 0.3998, 0.7336, 0.8276], ["O", 0.8038, 0.8565, 0.7603], ["Mg", 0.3256, 0.5739, 0.8392], ["Mg", 0.144, 0.5415, 0.5715], ["O", 0.2864, 0.5285, 0.6971], ["Mg", 0.8116, 0.4223, 0.5533], ["O", 0.5846, 0.0759, 0.7148], ["O", 0.2418, 0.1002, 0.8139], ["Mg", 0.6693, 0.9078, 0.4942], ["O", 0.4764, 0.6425, 0.5723], ["Mg", 0.5125, 0.1937, 0.5362], ["Mg", 0.8885, 0.2247, 0.7592], ["O", 0.704, 0.0293, 0.9637], ["O", 0.674, 0.5183, 0.5343], ["O", 0.2236, 0.9616, 0.4963], ["O", 0.6273, 0.1687, 0.6413], ["O", 0.6513, 0.1337, 0.4112], ["Mg", 0.3751, 0.3314, 0.6059], ["O", 0.7179, 0.7833, 0.4529], ["O", 0.2413, 0.2067, 0.728], ["Mg", 0.1539, 0.1132, 0.4748], ["Ba", 0.0472, 0.1806, 0.8501], ["Mg", 0.7948, 0.4418, 0.8907], ["Mg", 0.2486, 0.4394, 0.9235], ["Ba", 0.8805, 0.486, 0.7998], ["Mg", 0.6717, 0.2833, 0.6035], ["O", 0.4542, 0.4628, 0.6332], ["O", 0.4501, 0.0391, 0.4385], ["Mg", 0.1739, 0.1127, 0.7666], ["O", 0.7884, 0.5463, 0.7307], ["O", 0.4418, 0.968, 0.8865], ["O", 0.7755, 0.4162, 0.6092], ["O", 0.5543, 0.353, 0.7083], ["Ba", 0.8293, 0.9611, 0.8191], ["O", 0.3854, 0.8781, 0.9861], ["Mg", 0.6697, 0.6729, 0.936], ["Ba", 0.955, 0.8958, 0.7065], ["O", 0.2033, 0.6599, 0.5281], ["Mg", 0.4027, 0.3945, 0.6803], ["Mg", 0.4157, 0.1922, 0.467], ["O", 0.0629, 0.758, 0.8813], ["O", 0.7843, 0.0381, 0.4891], ["O", 0.9299, 0.0225, 0.9009], ["Mg", 0.0249, 0.3698, 0.9247], ["Mg", 0.7839, 0.9469, 0.9205], ["Mg", 0.289, 0.0158, 0.5444], ["Mg", 0.5178, 0.4865, 0.8741], ["O", 0.2635, 0.5816, 0.9618], ["O", 0.0905, 0.2532, 0.5018], ["O", 0.7683, 0.5306, 0.9399], ["Ba", 0.2296, 0.8729, 0.8399], ["O", 0.6811, 0.6332, 0.8055], ["Mg", 0.0585, 0.5933, 0.8615], ["Mg", 0.9184, 0.9502, 0.4692], ["Mg", 0.6761, 0.206, 0.6911], ["O", 0.9932, 0.5221, 0.6607], ["O", 0.4909, 0.7336, 0.653], ["Mg", 0.4006, 0.6159, 0.6236], ["Mg", 0.7158, 0.6986, 0.8596], ["O", 0.5603, 0.1445, 0.8272], ["Ba", 0.2234, 0.441, 0.7592], ["Ba", 0.0089, 0.2443, 0.6076], ["Ba", 0.5203, 0.6739, 0.4853], ["O", 0.9964, 0.8181, 0.4894], ["Mg", 0.441, 0.8815, 0.627], ["O", 0.5683, 0.7835, 0.7475], ["O", 0.0128, 0.3608, 0.7436], ["Ba", 0.3625, 0.7593, 0.7102], ["O", 0.1813, 0.0095, 0.8963], ["Mg", 0.2052, 0.2374, 0.5437], ["O", 0.8078, 0.2978, 0.5134], ["O", 0.8249, 0.2711, 0.4347], ["Mg", 0.5057, 0.4763, 0.5556], ["Mg", 0.4109, 0.6362, 0.9302], ["O", 0.8746, 0.5857, 0.8657], ["Ba", 0.3694, 0.1862, 0.8703], ["Mg", 0.3681, 0.9253, 0.4691], ["Mg", 0.0479, 0.9058, 0.9108], ["O", 0.7524, 0.6688, 0.6152], ["O", 0.0054, 0.2032, 0.9555], ["O", 0.5226, 0.3139, 0.5747], ["O", 0.088, 0.128, 0.6658], ["O", 0.0302, 0.0553, 0.4407], ["O", 0.1603, 0.5555, 0.8205], ["O", 0.9242, 0.401, 0.9806], ["Mg", 0.6295, 0.1576, 0.9369], ["O", 0.8715, 0.8885, 0.9851], ["Ba", 0.8799, 0.6555, 0.5049], ["O", 0.6883, 0.3535, 0.7848], ["Mg", 0.5504, 0.7595, 0.8013], ["O", 0.2971, 0.7761, 0.449], ["Mg", 0.7259, 0.7007, 0.7532], ["O", 0.7795, 0.7774, 0.9096], ["O", 0.7401, 0.2887, 0.9451], ["Mg", 0.9229, 0.6798, 0.9124], ["O", 0.1464, 0.6123, 0.4225], ["Mg", 0.6945, 0.3998, 0.7345], ["Mg", 0.6578, 0.6645, 0.5685], ["O", 0.661, 0.4053, 0.8593], ["O", 0.3638, 0.5116, 0.8932], ["Mg", 0.6756, 0.8015, 0.6406], ["O", 0.9658, 0.5171, 0.5664], ["O", 0.1423, 0.7758, 0.6829], ["O", 0.6824, 0.7925, 0.5347], ["O", 0.9128, 0.3175, 0.8876], ["Mg", 0.9421, 0.3115, 0.4774], ["Mg", 0.7764, 0.1374, 0.536], ["O", 0.852, 0.1876, 0.8115], ["O", 0.8095, 0.1642, 0.5884], ["O", 0.5677, 0.6483, 0.8915], ["O", 0.0885, 0.5287, 0.9123], ["Ba", 0.647, 0.5313, 0.6592], ["Mg", 0.7121, 0.1772, 0.4653], ["Mg", 0.3194, 0.7192, 0.5635], ["Mg", 0.3254, 0.9349, 0.9265], ["Mg", 0.6606, 0.9164, 0.7243], ["Ba", 0.2362, 0.4575, 0.4857], ["O", 0.0127, 0.102, 0.7511], ["O", 0.8823, 0.9016, 0.4143], ["O", 0.811, 0.2906, 0.7115], ["O", 0.1722, 0.1003, 0.5765], ["Mg", 0.6984, 0.2501, 0.8313], ["O", 0.1807, 0.2877, 0.9095], ["Mg", 0.8554, 0.1779, 0.9159], ["O", 0.2386, 0.0358, 0.9656], ["Mg", 0.1681, 0.6831, 0.927], ["Mg", 0.9179, 0.4482, 0.7043], ["O", 0.5959, 0.9137, 0.6097]]}, "structure_after_r2scan": {"lattice_angstrom": [[11.361, 0.0, 0.0], [0.0, 11.361, 0.0], [0.0, 0.0, 35.613]], "sites_fractional": [["Ge", 0.986, 0.9886, 0.3946], ["Ge", 0.2751, 0.2658, 0.3939], ["Ge", 0.0115, 0.5104, 0.4057], ["Ge", 0.2352, 0.7174, 0.4028], ["Ge", 0.5172, 0.0344, 0.3943], ["Ge", 0.7455, 0.2257, 0.3943], ["Ge", 0.4964, 0.4682, 0.3975], ["Ge", 0.7609, 0.7799, 0.4018], ["Ge", 0.1205, 0.3777, 0.3615], ["Ge", 0.3808, 0.1324, 0.353], ["Ge", 0.1313, 0.8666, 0.3622], ["Ge", 0.3799, 0.6173, 0.3619], ["Ge", 0.6323, 0.3682, 0.3569], ["Ge", 0.8792, 0.1209, 0.3541], ["Ge", 0.6206, 0.8763, 0.3601], ["Ge", 0.8737, 0.628, 0.3653], ["Ge", 0.0035, 0.2532, 0.3185], ["Ge", 0.2494, 0.9968, 0.3196], ["Ge", 0.9994, 0.7481, 0.321], ["Ge", 0.2493, 0.4995, 0.3202], ["Ge", 0.5056, 0.2547, 0.3155], ["Ge", 0.7463, 0.9965, 0.318], ["Ge", 0.4976, 0.7482, 0.3202], ["Ge", 0.7547, 0.5041, 0.3205], ["Ge", 0.125, 0.125, 0.2791], ["Ge", 0.375, 0.375, 0.2791], ["Ge", 0.125, 0.625, 0.2791], ["Ge", 0.375, 0.875, 0.2791], ["Ge", 0.625, 0.125, 0.2791], ["Ge", 0.875, 0.375, 0.2791], ["Ge", 0.625, 0.625, 0.2791], ["Ge", 0.875, 0.875, 0.2791], ["Ge", 0.0, 0.0, 0.2393], ["Ge", 0.25, 0.25, 0.2393], ["Ge", 0.0, 0.5, 0.2393], ["Ge", 0.25, 0.75, 0.2393], ["Ge", 0.5, 0.0, 0.2393], ["Ge", 0.75, 0.25, 0.2393], ["Ge", 0.5, 0.5, 0.2393], ["Ge", 0.75, 0.75, 0.2393], ["Ge", 0.125, 0.375, 0.1994], ["Ge", 0.375, 0.125, 0.1994], ["Ge", 0.125, 0.875, 0.1994], ["Ge", 0.375, 0.625, 0.1994], ["Ge", 0.625, 0.375, 0.1994], ["Ge", 0.875, 0.125, 0.1994], ["Ge", 0.625, 0.875, 0.1994], ["Ge", 0.875, 0.625, 0.1994], ["Ge", 0.0, 0.25, 0.1595], ["Ge", 0.25, 0.0, 0.1595], ["Ge", 0.0, 0.75, 0.1595], ["Ge", 0.25, 0.5, 0.1595], ["Ge", 0.5, 0.25, 0.1595], ["Ge", 0.75, 0.0, 0.1595], ["Ge", 0.5, 0.75, 0.1595], ["Ge", 0.75, 0.5, 0.1595], ["Ge", 0.125, 0.125, 0.1196], ["Ge", 0.375, 0.375, 0.1196], ["Ge", 0.125, 0.625, 0.1196], ["Ge", 0.375, 0.875, 0.1196], ["Ge", 0.625, 0.125, 0.1196], ["Ge", 0.875, 0.375, 0.1196], ["Ge", 0.625, 0.625, 0.1196], ["Ge", 0.875, 0.875, 0.1196], ["Ge", 0.0015, 0.0007, 0.0798], ["Ge", 0.2455, 0.253, 0.0801], ["Ge", 0.9914, 0.5083, 0.0772], ["Ge", 0.2435, 0.7518, 0.0814], ["Ge", 0.5021, 0.0022, 0.0803], ["Ge", 0.7409, 0.256, 0.0785], ["Ge", 0.5075, 0.497, 0.0782], ["Ge", 0.7541, 0.7449, 0.0786], ["Ge", 0.1211, 0.3783, 0.0391], ["Ge", 0.3732, 0.1271, 0.0426], ["Ge", 0.1183, 0.8681, 0.0392], ["Ge", 0.3735, 0.6272, 0.0451], ["Ge", 0.618, 0.369, 0.0304], ["Ge", 0.8685, 0.1275, 0.0427], ["Ge", 0.6236, 0.8728, 0.0409], ["Ge", 0.8482, 0.607, 0.0327], ["Ge", 0.9775, 0.2613, 0.0022], ["Ge", 0.2742, 0.9759, 0.0076], ["Ge", 0.9657, 0.7662, 0.0006], ["Ge", 0.2678, 0.4951, 0.0038], ["Ge", 0.4509, 0.2619, 0.9947], ["Ge", 0.764, 0.9862, 0.0037], ["Ge", 0.4754, 0.7634, 0.0046], ["Ge", 0.7532, 0.4106, 0.9742], ["O", 0.2069, 0.3676, 0.5698], ["O", 0.4594, 0.1967, 0.9507], ["Mg", 0.4497, 0.0905, 0.6598], ["Mg", 0.5685, 0.402, 0.4831], ["O", 0.9726, 0.4553, 0.4499], ["Mg", 0.1428, 0.7792, 0.4895], ["O", 0.4206, 0.4495, 0.8173], ["Mg", 0.5517, 0.0001, 0.8556], ["O", 0.5127, 0.6818, 0.9643], ["Ba", 0.4313, 0.1717, 0.7601], ["Mg", 0.6881, 0.9999, 0.6218], ["O", 0.1981, 0.6213, 0.6067], ["O", 0.3539, 0.3809, 0.9819], ["Ba", 0.1132, 0.9075, 0.6155], ["O", 0.3001, 0.864, 0.5746], ["Mg", 0.1117, 0.5896, 0.6588], ["O", 0.0111, 0.7478, 0.9525], ["O", 0.3815, 0.3689, 0.4136], ["O", 0.247, 0.2019, 0.4377], ["O", 0.6089, 0.084, 0.5539], ["O", 0.5755, 0.5027, 0.4376], ["Mg", 0.2191, 0.1137, 0.6734], ["O", 0.3325, 0.2231, 0.6533], ["O", 0.7086, 0.884, 0.6662], ["Mg", 0.8558, 0.5182, 0.6098], ["O", 0.3212, 0.9704, 0.6574], ["O", 0.5497, 0.2331, 0.4831], ["O", 0.2935, 0.7544, 0.9085], ["Mg", 0.5611, 0.9111, 0.5503], ["Mg", 0.1336, 0.1257, 0.9345], ["Mg", 0.5866, 0.4573, 0.8071], ["O", 0.49, 0.892, 0.4995], ["O", 0.6001, 0.8385, 0.8382], ["O", 0.6635, 0.0775, 0.8888], ["O", 0.414, 0.4538, 0.4999], ["Mg", 0.0218, 0.1983, 0.7098], ["Mg", 0.447, 0.7801, 0.8711], ["O", 0.3273, 0.1452, 0.515], ["O", 0.37, 0.7193, 0.8246], ["O", 0.7679, 0.8346, 0.7463], ["Mg", 0.2993, 0.5597, 0.835], ["Mg", 0.1139, 0.5192, 0.5673], ["O", 0.2418, 0.5087, 0.6949], ["Mg", 0.7838, 0.3931, 0.5471], ["O", 0.544, 0.056, 0.712], ["O", 0.2, 0.0817, 0.8122], ["Mg", 0.661, 0.8762, 0.4861], ["O", 0.4447, 0.6198, 0.568], ["Mg", 0.4871, 0.1836, 0.5329], ["Mg", 0.8403, 0.2231, 0.7598], ["O", 0.7184, 0.0383, 0.9595], ["O", 0.6462, 0.4926, 0.5288], ["O", 0.2047, 0.9456, 0.4917], ["O", 0.6022, 0.1442, 0.64], ["O", 0.6389, 0.1199, 0.4125], ["Mg", 0.3398, 0.3138, 0.6045], ["O", 0.7037, 0.7595, 0.4469], ["O", 0.1982, 0.1849, 0.7266], ["Mg", 0.1454, 0.1035, 0.4708], ["Ba", 0.9997, 0.155, 0.851], ["Mg", 0.7713, 0.4258, 0.8885], ["Mg", 0.2234, 0.4307, 0.9204], ["Ba", 0.8624, 0.5008, 0.792], ["Mg", 0.6375, 0.2203, 0.5925], ["O", 0.4113, 0.4439, 0.6328], ["O", 0.4292, 0.0264, 0.4345], ["Mg", 0.1252, 0.0955, 0.7657], ["O", 0.7509, 0.5316, 0.7242], ["O", 0.4073, 0.9524, 0.8809], ["O", 0.7552, 0.3561, 0.5999], ["O", 0.5145, 0.3312, 0.7084], ["Ba", 0.7934, 0.9413, 0.8051], ["O", 0.3753, 0.871, 0.9851], ["Mg", 0.647, 0.6602, 0.9327], ["Ba", 0.9202, 0.8937, 0.6958], ["O", 0.1756, 0.6384, 0.5231], ["Mg", 0.3599, 0.3775, 0.6796], ["Mg", 0.4004, 0.1767, 0.4636], ["O", 0.0345, 0.7442, 0.8806], ["O", 0.7693, 0.0098, 0.4899], ["O", 0.9019, 0.0131, 0.9002], ["Mg", 0.0037, 0.3576, 0.9245], ["Mg", 0.7508, 0.9411, 0.9122], ["Mg", 0.2593, 0.9985, 0.5413], ["Mg", 0.4908, 0.4736, 0.8708], ["O", 0.2444, 0.5665, 0.9601], ["O", 0.0812, 0.2436, 0.4967], ["O", 0.7544, 0.5232, 0.9384], ["Ba", 0.2004, 0.8595, 0.8402], ["O", 0.654, 0.6204, 0.8008], ["Mg", 0.0317, 0.5799, 0.8603], ["Mg", 0.9086, 0.938, 0.4675], ["Mg", 0.6364, 0.1867, 0.6908], ["O", 0.9567, 0.4916, 0.6548], ["O", 0.4504, 0.7209, 0.6481], ["Mg", 0.3683, 0.5969, 0.6201], ["Mg", 0.6889, 0.6869, 0.8561], ["O", 0.5242, 0.1334, 0.8224], ["Ba", 0.1846, 0.4243, 0.7559], ["Ba", 0.9747, 0.2226, 0.6055], ["Ba", 0.4892, 0.6624, 0.484], ["O", 0.9775, 0.7996, 0.486], ["Mg", 0.4027, 0.8663, 0.6194], ["O", 0.5312, 0.768, 0.742], ["O", 0.9716, 0.3484, 0.7414], ["Ba", 0.3206, 0.75, 0.7036], ["O", 0.1519, 0.9931, 0.8979], ["Mg", 0.1844, 0.2246, 0.5405], ["O", 0.8069, 0.2509, 0.5159], ["O", 0.803, 0.2605, 0.4381], ["Mg", 0.4695, 0.4544, 0.5508], ["Mg", 0.3881, 0.6243, 0.9281], ["O", 0.8476, 0.5726, 0.863], ["Ba", 0.3344, 0.1718, 0.8657], ["Mg", 0.3559, 0.9151, 0.4677], ["Mg", 0.0156, 0.8916, 0.9113], ["O", 0.7094, 0.6278, 0.612], ["O", 0.9909, 0.1884, 0.9581], ["O", 0.4871, 0.2982, 0.5735], ["O", 0.0495, 0.1041, 0.6647], ["O", 0.0147, 0.0477, 0.4392], ["O", 0.1301, 0.5437, 0.8178], ["O", 0.912, 0.3903, 0.9793], ["Mg", 0.6101, 0.1523, 0.9348], ["O", 0.8712, 0.8856, 0.9868], ["Ba", 0.8596, 0.6346, 0.4999], ["O", 0.6898, 0.3444, 0.7827], ["Mg", 0.5177, 0.7425, 0.7967], ["O", 0.2892, 0.7625, 0.4471], ["Mg", 0.6845, 0.6802, 0.7457], ["O", 0.7539, 0.7683, 0.907], ["O", 0.7185, 0.2839, 0.9468], ["Mg", 0.895, 0.6647, 0.9117], ["O", 0.1326, 0.6074, 0.4198], ["Mg", 0.6581, 0.3871, 0.7321], ["Mg", 0.6275, 0.6419, 0.5631], ["O", 0.6334, 0.3873, 0.8583], ["O", 0.3373, 0.5026, 0.8898], ["Mg", 0.6238, 0.7638, 0.6362], ["O", 0.9335, 0.4974, 0.5605], ["O", 0.0974, 0.7569, 0.6775], ["O", 0.6687, 0.7715, 0.5303], ["O", 0.8869, 0.2989, 0.8906], ["Mg", 0.93, 0.2922, 0.476], ["Mg", 0.7789, 0.0881, 0.5408], ["O", 0.8133, 0.157, 0.8105], ["O", 0.82, 0.0736, 0.5937], ["O", 0.5441, 0.6345, 0.8885], ["O", 0.0646, 0.5159, 0.9107], ["Ba", 0.6182, 0.4535, 0.647], ["Mg", 0.7037, 0.1657, 0.4733], ["Mg", 0.283, 0.6979, 0.5609], ["Mg", 0.3011, 0.9223, 0.9244], ["Mg", 0.6228, 0.8983, 0.715], ["Ba", 0.2094, 0.4425, 0.4798], ["O", 0.9633, 0.0873, 0.7492], ["O", 0.8696, 0.8925, 0.4124], ["O", 0.7716, 0.2767, 0.7072], ["O", 0.1464, 0.0889, 0.5723], ["Mg", 0.6685, 0.2301, 0.8309], ["O", 0.1594, 0.2765, 0.9094], ["Mg", 0.8405, 0.1629, 0.925], ["O", 0.235, 0.0334, 0.9644], ["Mg", 0.1438, 0.6705, 0.9255], ["Mg", 0.8791, 0.4293, 0.6997], ["O", 0.5633, 0.8904, 0.6036]]}, "definitions": "The barrier for holes is the channel's valence edge less the insulator's, and that for electrons is the insulator's conduction edge less the channel's. By our own rule, the glass's valence edge passes over one filled level for every 20 anions, which in oxides usually puts it 0.2 to 0.7 eV under the highest, and with nitrogen can put it further. Its conduction edge passes over up to as many empty levels that are spread over fewer than ten atoms.", "run_times": ["r²SCAN and HSE06 on the channel's crystal in our DFT code (8 atoms): 44 s on 16 vCPUs (Intel Xeon).", "melt, quench and vibrations of the glass with PET-MAD, 6 runs (120 atoms): 1,067 to 2,972 s each on 4 vCPUs (AMD EPYC, Intel Xeon).", "r²SCAN relaxation of the glass in our DFT code, 6 runs (120 atoms): 136 to 436 s each on 16 vCPUs (AMD EPYC, Intel Xeon).", "levels of the glass in our DFT code, once with HSE06 and twice with dielectric-dependent PBE0, 6 runs (120 atoms): 425 to 1,077 s each on 16 vCPUs (AMD EPYC, Intel Xeon).", "melt and quench of the insulator on the channel with PET-MAD, 10 runs (254 atoms): 1,263 to 3,020 s each on 16 vCPUs (AMD EPYC).", "r²SCAN relaxation of the stack in our DFT code, 10 runs (254 atoms): 284 to 1,009 s each on 16 vCPUs (AMD EPYC, Intel Xeon)."]}